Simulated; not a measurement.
{"formula": "PbO", "space_group": "Pmn2_1", "property": "large polarons", "method": {"name": "r²SCAN+rVV10, by Fröhlich's model and Feynman's solution of it, from the band masses, the Born charges and the vibrations at Γ, with the response to a field in r²SCAN", "program": "dft", "known_error": "In our tests on six simple semiconductors and halides, the electrons' coupling lay within 20% of the value that follows from measurements in five (listed by Devreese, arXiv:cond-mat/0004497) and was half of it in CuCl (whose measured phonon we took from memory), and holes, edges of d or f bands and compounds of Pb, Bi or Po weren't tested."}, "notes": ["Spin–orbit coupling is left out. Where an edge is made of the levels of Pb, other than s levels, it can change that carrier's mass severalfold, and the other values change with the mass.", "Masses are in electron masses, at the polar phonons' energy from each band edge, and α is the Fröhlich coupling. The model leaves out short-range forces, which can trap a carrier whatever its α.", "Here k is in the reciprocal vectors of the cell that is given.", "The remaining notes are on the crystal's structure and ground state.", "The gap in r²SCAN+rVV10 is typically 20 to 30% too narrow, by our tests.", "With spin–orbit coupling a gap in r²SCAN+rVV10 is usually too narrow, so it needn't be nearer the real one than the gap without."], "caution": "Some of these results are doubtful; see the notes after them.", "values": {"electron_frohlich_coupling": null, "electron_polaron_binding_meV": null, "electron_polaron_mass_m_e": null, "hole_frohlich_coupling": 2.72, "hole_polaron_binding_meV": 132, "hole_polaron_mass_m_e": 3.2, "mean_longitudinal_polar_phonon_meV": 46}, "structure": {"cell": {"a": 3.489, "b": 6.042, "c": 3.567}, "sites": [["Pb", "2a", 0, 0.2292, 0], ["O", "2a", 0, 0.8657, 0.0882]], "relaxed_in": "r²SCAN+rVV10", "starting_structure": "a calculated one from the Alexandria database"}, "ground_state": {"method": "r²SCAN+rVV10", "program": "dft", "energy_above_hull_meV_per_atom": 35, "magnetic_order": "none"}, "notes_on_the_results": {"notes": ["ε∞ is 6.63 and ε₀ is 33.9, and 1/ε∞ − 1/ε₀, as a mean over directions, is 0.116. The longitudinal polar modes that screen most lie between 32 and 64 meV.", "Electrons, at a point near k = (0, 0.49, 0.4): the conductivity mass is 0.34, and α uses ⟨√m⟩² = 0.36. Summed over the polar modes, α is 1.20, and with a mean phonon of 46 meV the length √(ħ/2mω) is 15.0 Å. The polaron is bound by 56.5 meV, and its mass is 0.44. None of these numbers for the electrons counts as a value, since in r²SCAN+rVV10 another valley at a point near k = (0.4, 0.5, 0), or a flat stretch of the band, lies within 0.05 eV of their edge, and the model leaves that out.", "Holes, at Γ: the conductivity mass is 1.8, and α uses ⟨√m⟩² = 1.8. Summed over the polar modes, α is 2.72, and with a mean phonon of 47 meV the length √(ħ/2mω) is 6.7 Å. The polaron is bound by 132 meV, and its mass is 3.2.", "The remaining notes are on the crystal's structure and ground state.", "The crystal lies 35 meV per atom above another structure of this formula, a measured one (COD 9012701) in space group P4/nmm."]}, "run_times": {"this_property": ["r²SCAN+rVV10 finite-difference Γ-point phonons with their ground state (4 atoms, 192 k-points): 12 s on 16 vCPUs (AMD EPYC).", "r²SCAN DFPT permittivity and Born charges with their ground state (4 atoms, 192 k-points, further k-points of its own for the field's response): 38 s on 4 vCPUs (Intel Xeon).", "r²SCAN+rVV10 single point with band energies, 3 runs (4 atoms, 120 k-points): from 7 s (bands at 10 k-points) to 10 s (bands at 203 k-points) on 4 vCPUs (Intel Xeon), summing to 25 s.", "Together these used 7.4 vCPU-minutes."]}}